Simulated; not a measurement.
{"formula": "InMoOF2", "space_group": "P4/mmm", "property": "lattice thermal conductivity", "of": {"temperature_K": 300}, "method": {"name": "harmonic phonons by finite displacements in r²SCAN+U", "program": "Our DFT code for the forces and phonopy 4.13 for the interpolation, with our own scripts for the force constants and sums", "known_error": "In our tests of r²SCAN, 11 of 136 crystals with a measured structure had an imaginary mode, and in 7 crystals whose lowest mode was at 20i to 73i cm⁻¹, VASP's lay within 9 cm⁻¹ of it."}, "notes": ["The remaining notes are on the crystal's structure and ground state.", "The gap in r²SCAN+U may be too narrow, but a U on Mo or W can also open a gap in a crystal that is really a metal.", "r²SCAN+U can choose the wrong magnetic order, or give one to a crystal that really has none."], "caution": "Some of these results are doubtful; see the notes after them.", "values": {"conductivity_W_per_m_K": null}, "structure": {"cell": {"a": 4.263, "c": 4.103}, "sites": [["In", "1a", 0, 0, 0], ["Mo", "1d", 0.5, 0.5, 0.5], ["O", "1c", 0.5, 0.5, 0], ["F", "2e", 0, 0.5, 0.5]], "relaxed_in": "r²SCAN+U (U = 2.7 eV on Mo)", "starting_structure": "a calculated one from the Alexandria database"}, "ground_state": {"method": "r²SCAN+U", "program": "our DFT code", "energy_above_hull_meV_per_atom": 251, "magnetic_order": "antiferromagnetic"}, "notes_on_the_results": {"notes": ["No conductivity was calculated, since the Boltzmann equation needs every phonon to be real.", "There are imaginary modes at 7 of the 7 wavevectors that were calculated. The lowest calculated mode is 115i cm⁻¹ at A. It has 50% of its kinetic energy on O and 45% on In, and moves the atoms mostly perpendicular to c. O moves furthest. So the crystal would distort at 0 K, unless zero-point motion prevents it. Heat can make such a structure stable, which harmonic phonons can't show.", "The remaining notes are on the crystal's structure and ground state.", "The lowest calculated mixture of competing phases rests on the fitted energy of Mo, with which that metal's compounds are usually off by 0.1 eV for each of its atoms, and seldom by over 0.3. Alloys and other metal-rich compounds of Mo are left out in r²SCAN+U, and one of them might lower the mixture."]}, "run_times": {"this_property": ["Our DFT code, r²SCAN+U single point (10 atoms, 6×6×6 k-mesh, spin-polarised): 21 s on 4 vCPUs (AMD EPYC).", "Our DFT code, r²SCAN+U single point, 26 runs (spin-polarised): from 13 s (10 atoms, 6×6×6 k-mesh) to 41 s (20 atoms, 108 k-points) on 16 vCPUs (AMD EPYC), summing to 10 min.", "Our DFT code, PBEsol+U single point (10 atoms, 75 k-points, spin-polarised): 7 s on 4 vCPUs (AMD EPYC).", "Our DFT code, PBEsol+U relaxation (10 atoms, 75 k-points, spin-polarised, 6 steps): 11 s on 4 vCPUs (AMD EPYC).", "Our DFT code, PBEsol+U relaxation (10 atoms, 7×7×7 k-mesh, spin-polarised, 2 steps): 8 s on 16 vCPUs (AMD EPYC).", "Our DFT code, PBEsol+U single point with band energies (10 atoms, 7×7×7 k-mesh, bands at 96 k-points, spin-polarised): 12 s on 16 vCPUs (AMD EPYC).", "Our DFT code, PBEsol+U single point with band energies, 2 runs (10 atoms, 7×7×7 k-mesh, spin-polarised): 13 s (bands at 18 k-points) and 18 s (bands at 24 k-points) on 4 vCPUs (AMD EPYC).", "Our DFT code, PBEsol+U DFPT permittivity and Born charges with their ground state (10 atoms, 144 k-points, further k-points of its own for the field's response, spin-polarised): 22 s on 16 vCPUs (AMD EPYC).", "phonopy, phonon spectrum and thermal properties from given force constants (5 atoms): 3 s on 4 vCPUs (AMD EPYC).", "phonopy, phonon density of states from given force constants (5 atoms): 2 s on 4 vCPUs (AMD EPYC).", "Together these used 2.9 vCPU-hours."]}}